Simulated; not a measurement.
{"formula": "CdGeP2", "space_group": "I-42d", "property": "point defect", "of": {"defect": "P on Ge's site"}, "method": {"name": "r²SCAN supercell at one k-point, searched from several starting structures in PBEsol, corrected for its size, and set against HSE06's band edges", "program": "VASP 6.6.1, with our DFT code for the band edges and the permittivity, and pydefect 0.10.1 for the correction", "known_error": "This sort of defect wasn't checked systematically, but donors' levels deeper than 0.1 eV were 0.4 eV from measured ones on average, and anion vacancies' 0.6 eV; formation energies were 0.5 eV off for Schottky and Frenkel pairs, nearly all in halides, and a like calculation of neutral oxygen vacancies was 0.8 eV off."}, "notes": ["Charges from +1 to −1 were calculated, in a supercell of 48 atoms whose images lie 10.6 Å apart. There, at one mean-value k-point, away from Γ, VASP relaxed eight defect structures with PBEsol, and then, with r²SCAN, the best at each charge that the defect held. A relaxation stops, often at its first step in the second functional, once it is predicted to gain under 4 meV more in the first or 8 meV in the second, and that gain is counted. One that runs out of steps may have up to 50 meV left. The size correction (after Kumagai and Oba) uses a static permittivity of 13.2 to 13.3 by axis.", "The remaining notes are on the crystal's structure and ground state.", "The gap in r²SCAN is typically 20 to 30% too narrow, by our tests."], "caution": "Some of these results are doubtful; see the notes after them.", "values": {"host_band_gap_eV": 1.67, "stable_charges": [1, 0, -1], "transition_levels": [{"charges": "+1/0", "above_valence_band_eV": 1.45, "below_conduction_band_eV": 0.22}, {"charges": "0/-1", "above_valence_band_eV": 1.49, "below_conduction_band_eV": 0.18}], "formation_energy_with_fermi_level_at_valence_band_top_eV": {"+1": 0.0, "0": 1.46, "-1": 2.95}, "formation_energy_with_fermi_level_in_mid_gap_eV": 0.84, "growth_for_these_energies": {"favours_the_defect": "most", "chemical_potentials_from_elements_at_0_K_eV": {"P": -0.05, "Ge": -0.07}, "in_equilibrium_with": ["solid CdP₂ from the Materials Project", "solid CdP₄ from the Materials Project"]}, "opposite_growth": {"chemical_potentials_from_elements_at_0_K_eV": {"P": -0.32, "Ge": 0.0}, "in_equilibrium_with": ["elemental Ge", "solid Cd₃P₂ from the Materials Project"], "adds_to_formation_energy_eV": 0.35}, "unpaired_electrons": {"+1": 0, "0": 1, "-1": 0}, "capture_of_a_carrier": {"charge_before": 0, "captures": "hole", "zero_phonon_line_eV": 1.45, "relaxation_energy_eV": 0.41, "mean_phonon_energy_meV": 26, "huang_rhys_factor": 15.5, "classical_barrier_to_nonradiative_capture_eV": 0.67, "emission_peak_if_radiative_eV": 1.05, "emission_width_at_300_K_eV": 0.36}}, "structure": {"cell": {"a": 5.76, "c": 10.828}, "sites": [["Cd", "4a", 0, 0, 0], ["Ge", "4b", 0, 0, 0.5], ["P", "8d", 0.2834, 0.25, 0.125]], "relaxed_in": "r²SCAN", "starting_structure": "a measured one from the Crystallography Open Database"}, "ground_state": {"method": "r²SCAN", "program": "our DFT code", "energy_above_hull_meV_per_atom": 0, "magnetic_order": "none"}, "notes_on_the_results": {"notes": ["Aligned by the mean electrostatic potential, HSE06's valence-band top lies 0.26 eV below r²SCAN's, and its conduction-band bottom 0.15 eV above r²SCAN's, whose gap is 1.26 eV with the supercell's settings. Unless it is said below, a deep level stays put while those edges move, so its depth changes by that edge's shift.", "At a charge of +1, it has 4 P at 2.22 Å, where Ge had 4 P at 2.34 Å. At a charge of 0, with one unpaired electron and 71% of the atoms' spin on three P and one Ge, it has 4 P at 2.22 to 2.33 Å, where Ge had 4 P at 2.34 Å. At a charge of −1, it has 4 P at 2.24 to 2.44 Å, where Ge had 4 P at 2.34 Å, and lies 0.3 Å off the site.", "At a charge of 0 the defect can capture a hole from the valence-band top, which frees 1.45 eV. The atoms then move, by 4.7 amu^½ Å in mass-weighted distance, and give 0.41 eV to phonons, so the emission peaks at 1.05 eV. Of that relaxation, 0.02 eV is the correction for the cell's size, mostly for the ions' polarisation beyond it. The motion and its forces are only those within the cell. By the forces that set off that motion, the phonons' mean energy is 26 meV, and so the Huang–Rhys factor is 15. That makes the band 0.24 eV wide at half its height in the cold, and 0.36 eV at 300 K. The two states' parabolas cross 0.67 eV up, which is the classical barrier to capture without light. Any error in HSE06's gap passes into these energies. Stiff modes rule the phonons' mean energy, so the Huang–Rhys factor is a lower bound. In our tests in GaN, this method's emission peaks were 0.15 to 0.9 eV too low.", "The charge 0 is stable by only 0.02 eV, which is within this method's error, so it may not be stable at all. Only the nearest neighbours are listed, so longer bonds may be left out."]}, "run_times": {"this_property": ["Our DFT code, r²SCAN single point (8 atoms, 75 k-points): 7 s on 4 vCPUs (Intel Xeon).", "Our DFT code, HSE06 single point with band energies (8 atoms, 75 k-points, bands at 3 k-points): 31 s on 16 vCPUs (AMD EPYC).", "Our DFT code, r²SCAN single point with band energies (8 atoms, 5×5×5 k-mesh, bands at 4 k-points): 11 s on 4 vCPUs (Intel Xeon).", "Our DFT code, r²SCAN DFPT Γ-point phonons, permittivity and Born charges with their ground state (8 atoms, 147 k-points, 256-point k-mesh for the field's response in a reduced basis): 2.2 min on 16 vCPUs (AMD EPYC).", "Our DFT code, r²SCAN DFPT permittivity and Born charges with their ground state (8 atoms, 600 k-points, 1,152-point non-uniform k-mesh for the field's response in a reduced basis): 15 min on 16 vCPUs (Intel Xeon).", "pydefect, finite-size charge corrections, 9 runs: 2 to 4 s each on 4 vCPUs (Intel Xeon), summing to 20 s.", "Its runs, timed or not, include those on the perfect crystal, and any on an element, but not those behind its hull of competing phases."]}}